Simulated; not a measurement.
{"material": "amorphous Hf₅₁Al₄₉ oxynitride with 34% N", "family": "amorphous high-κ oxides", "design": {"base": "Al", "second": "Hf", "second_percent": 51, "third": null, "third_percent": 0, "fourth": null, "fourth_percent": 0, "nitrogen": 34}, "nominal_atomic_percent": {"Al": 19.6, "Hf": 20.4, "N": 20.4, "O": 39.6}, "method": "One cell of this glass, which learned potentials quenched from the melt and DFT then relaxed. One cell's values scatter about the glass's. Springs kept the hot anions from pairing. So fast a quench leaves more disorder than a real glass has, and the composition may really crystallise or unmix. VASP then calculated the cells in r²SCAN+rVV10 at one k-point, without spin. A cell counts as relaxed if no force is over 0.15 eV/Å. A learned potential proposes how the ions follow a strain or a field, and directions in which it slides are pinned. That can leave one cell's modulus a fifth too high. The moduli are Voigt's averages, an upper bound. Neighbours are counted within 1.32 times the cation's usual distance to its three nearest anions, and their means are over the cations. The mean bond length averages each kind of bond's median. The formation energy is from the elements' crystals and molecules, whose runs had their own cutoff and k-meshes, with no correction. The electrons' responses are plain r²SCAN's. The spectrum is of independent electrons on a finer mesh, with the empty bands raised by HSE06's shift. Tauc's line is fitted where α is 30,000 to 200,000 per cm, and no gap is given where it ends well below the cells' lowest transitions. The index is at 633 nm, from ε∞ in a finite field, with that spectrum's dispersion.", "check_against_measurements": {"summary": "Against measurements on dense films and bulk glasses of oxides and oxynitrides, this method's mean error, and its root-mean-square error in a change, were: density 1% low and 5% (45 cases); Young's modulus 18% low and 21% (29 cases); index 1% high and 3% (34 cases); dielectric constant κ 3% low and 37% (76 cases); Tauc gap 13% low and 23% (31 cases, and 1 with no value). Over amorphous materials of all sorts, they were 1% high and 2% for 50 bond lengths, and 1% high and 13% for 53 coordination numbers. No formation energy or thermal conductivity was compared.", "properties": {"density": {"bar": "met", "least_change_taken_as_resolved": "12%"}, "Young's modulus": {"bar": "missed, with an error in a change of 21% (23% among films), against a bar of 11% and 64% for predicting no change", "least_change_taken_as_resolved": "26%"}, "refractive index": {"bar": "missed, with an error in a change of 4.1% among films, against a bar of 3.5% and 19% for predicting no change", "least_change_taken_as_resolved": "7%"}, "dielectric constant κ": {"bar": "missed, with an error in a change of 37% (45% among films), against a bar of 15% and 90% for predicting no change", "least_change_taken_as_resolved": "57%"}, "Tauc gap": {"bar": "missed, with an error in a change of 23%, against a bar of 9% and 39% for predicting no change", "least_change_taken_as_resolved": "26%"}, "mean bond length": {"bar": "missed, with an error in a change of 2.7% among films, against a bar of 2% and 22% for predicting no change", "least_change_taken_as_resolved": "4%"}, "mean coordination number": {"bar": "missed, with an error in a change of 13% (15% among films), against a bar of 10% and 69% for predicting no change", "least_change_taken_as_resolved": "17%"}}}, "atoms_in_the_cell": {"Al": 20, "Hf": 20, "N": 20, "O": 40}, "density_g_per_cm3": 7.042, "youngs_modulus_gpa": 173.298, "mean_coordination": 5.075, "mean_bond_length_angstrom": 2.006, "formation_energy_ev_per_atom": -2.769, "bulk_modulus_gpa": 134.548, "shear_modulus_gpa": 67.413, "failures": [], "structure_from_the_learned_potential": {"cubic_cell_side_angstrom": 10.593, "positions_angstrom": {"Al": [[7.963, 5.796, 7.712], [1.191, 10.356, 10.337], [3.455, 5.99, 7.086], [8.413, 4.828, 0.56], [8.297, 9.913, 4.288], [10.478, 10.211, 1.936], [1.191, 7.46, 5.204], [9.635, 8.101, 6.892], [6.792, 8.106, 5.919], [5.772, 5.013, 5.978], [4.905, 9.985, 6.568], [4.243, 8.267, 3.866], [0.724, 5.3, 1.222], [0.215, 1.333, 4.215], [8.768, 3.662, 3.077], [3.289, 3.562, 7.949], [7.628, 6.986, 10.261], [5.562, 5.859, 1.815], [1.227, 7.68, 2.595], [0.213, 2.711, 0.718]], "Hf": [[6.239, 8.921, 1.748], [2.359, 8.757, 7.659], [3.66, 3.708, 0.876], [10.059, 4.676, 5.439], [2.994, 1.371, 5.527], [5.731, 4.613, 9.072], [5.531, 8.344, 9.064], [3.025, 7.102, 10.306], [3.061, 5.228, 3.95], [10.48, 7.589, 10.147], [5.254, 2.81, 3.523], [8.827, 6.926, 2.97], [3.221, 0.508, 2.201], [4.177, 1.112, 9.079], [6.672, 1.741, 0.865], [6.877, 1.93, 6.401], [8.517, 10.235, 9.513], [0.589, 1.783, 7.668], [8.574, 2.867, 8.854], [0.233, 5.006, 8.47]], "N": [[9.052, 5.807, 9.627], [9.747, 4.023, 1.495], [3.768, 7.194, 8.481], [2.59, 1.926, 7.64], [7.248, 8.79, 10.403], [4.649, 4.619, 7.36], [4.606, 2.018, 1.574], [6.56, 6.518, 8.858], [4.157, 3.175, 9.554], [1.647, 8.638, 9.66], [4.572, 4.543, 2.651], [10.003, 3.428, 7.204], [7.269, 3.955, 7.719], [7.354, 6.148, 1.343], [9.718, 6.205, 6.955], [10.333, 6.978, 1.495], [1.261, 5.908, 10.079], [7.67, 8.563, 3.214], [5.077, 1.216, 6.832], [8.689, 5.213, 4.078]], "O": [[4.331, 5.977, 5.285], [0.557, 1.044, 1.109], [0.593, 8.726, 6.435], [4.366, 1.088, 4.035], [6.007, 0.76, 9.784], [8.197, 1.141, 7.915], [4.59, 5.531, 0.258], [0.173, 0.344, 8.954], [6.269, 3.513, 5.167], [0.045, 3.1, 9.569], [2.132, 6.101, 2.116], [9.779, 0.052, 3.489], [9.963, 2.856, 4.15], [0.802, 1.102, 5.832], [4.603, 8.3, 0.296], [9.322, 8.562, 8.57], [3.308, 3.378, 4.725], [5.192, 7.239, 2.796], [7.2, 2.911, 2.591], [1.18, 5.515, 4.809], [5.292, 8.766, 5.205], [2.076, 4.808, 7.605], [6.915, 6.371, 6.209], [9.934, 9.556, 0.375], [8.445, 8.766, 5.753], [6.849, 0.181, 1.949], [1.466, 9.372, 1.963], [2.553, 7.727, 3.972], [2.853, 0.488, 10.591], [7.529, 0.725, 5.022], [1.697, 3.618, 1.193], [3.119, 9.977, 6.05], [4.336, 9.555, 2.624], [1.862, 1.142, 3.577], [7.232, 3.663, 10.406], [6.356, 9.106, 7.356], [8.556, 1.44, 10.52], [2.332, 7.151, 6.485], [10.579, 7.738, 3.929], [4.093, 9.763, 8.311]]}}, "structure_relaxed_by_dft": {"cubic_cell_side_angstrom": 10.585, "positions_angstrom": {"Al": [[7.959, 5.809, 7.708], [1.186, 10.339, 10.325], [3.469, 5.988, 7.085], [8.397, 4.823, 0.558], [8.283, 9.921, 4.275], [10.484, 10.191, 1.944], [1.186, 7.441, 5.211], [9.636, 8.125, 6.885], [6.794, 8.118, 5.887], [5.784, 5.021, 5.964], [4.905, 9.994, 6.549], [4.233, 8.261, 3.867], [0.726, 5.287, 1.221], [0.203, 1.334, 4.215], [8.75, 3.652, 3.078], [3.31, 3.55, 7.921], [7.613, 6.983, 10.256], [5.554, 5.847, 1.818], [1.227, 7.658, 2.606], [0.194, 2.695, 0.716]], "Hf": [[6.229, 8.905, 1.75], [2.362, 8.756, 7.639], [3.649, 3.707, 0.866], [10.04, 4.679, 5.436], [2.973, 1.369, 5.509], [5.721, 4.624, 9.071], [5.545, 8.367, 9.05], [3.025, 7.113, 10.296], [3.073, 5.234, 3.949], [10.457, 7.569, 10.142], [5.237, 2.791, 3.523], [8.811, 6.911, 2.97], [3.199, 0.492, 2.201], [4.181, 1.105, 9.086], [6.657, 1.74, 0.873], [6.87, 1.946, 6.4], [8.512, 10.239, 9.509], [0.596, 1.775, 7.675], [8.566, 2.863, 8.851], [0.254, 4.993, 8.459]], "N": [[9.05, 5.818, 9.627], [9.732, 4.018, 1.495], [3.782, 7.21, 8.47], [2.592, 1.913, 7.645], [7.256, 8.788, 10.406], [4.664, 4.613, 7.341], [4.587, 2.011, 1.561], [6.557, 6.529, 8.847], [4.168, 3.175, 9.539], [1.647, 8.627, 9.645], [4.568, 4.525, 2.642], [9.999, 3.433, 7.201], [7.281, 3.965, 7.709], [7.346, 6.149, 1.346], [9.729, 6.221, 6.957], [10.337, 6.967, 1.502], [1.27, 5.902, 10.073], [7.652, 8.545, 3.236], [5.064, 1.237, 6.818], [8.662, 5.201, 4.076]], "O": [[4.342, 5.984, 5.282], [0.564, 1.031, 1.107], [0.607, 8.74, 6.426], [4.336, 1.064, 4.012], [6.026, 0.728, 9.77], [8.18, 1.144, 7.916], [4.608, 5.516, 0.251], [0.164, 0.332, 8.952], [6.264, 3.515, 5.153], [0.047, 3.087, 9.554], [2.137, 6.083, 2.117], [9.773, 0.052, 3.486], [9.937, 2.85, 4.157], [0.799, 1.119, 5.829], [4.62, 8.281, 0.302], [9.309, 8.569, 8.561], [3.307, 3.369, 4.729], [5.174, 7.225, 2.796], [7.186, 2.909, 2.58], [1.178, 5.492, 4.805], [5.286, 8.771, 5.192], [2.092, 4.796, 7.61], [6.918, 6.385, 6.207], [9.933, 9.538, 0.385], [8.449, 8.788, 5.748], [6.822, 0.178, 1.961], [1.479, 9.354, 1.982], [2.548, 7.701, 3.978], [2.846, 0.476, 10.577], [7.515, 0.74, 5.012], [1.686, 3.602, 1.185], [3.119, 9.966, 6.028], [4.319, 9.535, 2.613], [1.841, 1.157, 3.572], [7.213, 3.661, 10.398], [6.355, 9.116, 7.335], [8.562, 1.45, 10.534], [2.317, 7.126, 6.494], [10.561, 7.713, 3.939], [4.088, 9.771, 8.294]]}}, "run_times": ["melt and quench on the learned potential PET-MAD-S 1.6 (with VASP's single points, to correct its pressure), 6 runs (100 atoms): 6,760 to 11,207 s each on 4 vCPUs (AMD EPYC).", "r²SCAN+rVV10 relaxation in VASP, 6 runs (100 atoms): 400 to 798 s each on 16 vCPUs (AMD EPYC, Intel Xeon).", "r²SCAN response to a field in VASP, 4 runs (100 atoms): 797 to 1,443 s each on 16 vCPUs (AMD EPYC, Intel Xeon).", "r²SCAN+rVV10 force constants in VASP, 4 runs (100 atoms): 511 to 1,308 s each on 16 vCPUs (AMD EPYC, Intel Xeon).", "r²SCAN+rVV10 elastic constants in VASP, 6 runs (100 atoms): 681 to 1,191 s each on 16 vCPUs (AMD EPYC, Intel Xeon).", "HSE06 levels in VASP, 4 runs (100 atoms): 143 to 218 s each on 16 vCPUs (AMD EPYC, Intel Xeon).", "r²SCAN optical spectrum in VASP, 4 runs (100 atoms): 547 to 796 s each on 16 vCPUs (AMD EPYC)."]}